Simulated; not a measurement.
{"formula": "FeSbTe", "space_group": "Pmn2_1", "property": "altermagnetism and spin splitting", "method": {"name": "r²SCAN", "program": "The DFT code and BoltzTraP2 26.3.1", "known_error": "Its classing of a given order agreed with a second analysis for all 137 antiferromagnets in our tests, and r²SCAN overstated the largest splitting by 40% in the one metal that we set against photoemission (Yang et al., arXiv:2405.12575)."}, "notes": ["The remaining notes are on the crystal's structure and ground state.", "r²SCAN can give a metal moments that are too large, or that the real one lacks, and can choose the wrong order."], "caution": "The crystal's structure or ground state is in some doubt; see the notes after the results.", "structure": {"cell": {"a": 3.662, "b": 5.467, "c": 6.401}, "sites": [["Fe", "2a", 0, 0.2468, 0], ["Sb", "2a", 0, 0.4616, 0.3538], ["Te", "2a", 0, 0.048, 0.637]], "relaxed_in": "r²SCAN", "starting_structure": "a calculated one from the Alexandria database"}, "values": {"is_altermagnet": true, "largest_spin_moment_within_a_sphere_μB": 1.51, "wave_type": "d", "mean_splitting_in_the_top_1_eV_of_filled_states_eV": 0.062, "mean_splitting_in_the_bottom_1_eV_of_empty_states_eV": 0.074, "largest_splitting_in_those_filled_states_eV": 0.423, "largest_spin_polarisation_of_a_current_percent": 15, "is_clearly_below_other_sorts_of_order": null, "best_other_order_less_best_altermagnet_meV_per_magnetic_atom": 16}, "ground_state": {"method": "r²SCAN", "program": "dft", "energy_above_hull_meV_per_atom": 80, "magnetic_order": "antiferromagnetic"}, "notes_on_the_results": {"notes": ["In the calculated order, spins are parallel out to 3.66 Å, and opposed in all of the Fe–Fe pairs at 4.57 Å and in all at 4.61 Å. The real crystal's pattern can be another.", "It is an altermagnet, of d-wave type. No translation or inversion takes one spin's atoms to the other's, but a twofold screw rotation does. So the two spins' bands are split, with a sign that changes across two surfaces through Γ. Of the orders that were searched, the best that isn't an altermagnet lies 16 meV per Fe higher. That compares the best order of each sort on the structure and k-points of the search's rougher runs, and so leaves out what each gains by relaxing. An order that alternates from cell to cell is no altermagnet. For each of the 7 distinct ways to double the cell, the one that is most like this order was also run, with no atom moved from this order's own relaxed structure. The lowest of those, which alternates across the (011) planes, lies 20 meV per Fe higher. The energy that is given for the best other order counts the lowest of the doubled cells too.", "The splittings leave out spin–orbit coupling, and are between each band and the same band of the other spin at its k-point. A mean splitting is over a mesh of 1,009 k-points that is skewed to keep off the planes where symmetry allows no splitting. The largest splitting found in the top 1 eV of the filled states is 0.42 eV, between −1.35 and −0.93 eV from the Fermi level, at a point near k = (0.28, 0.17, 0.21). Bands are paired in order of energy, which understates a splitting where they cross. By BoltzTraP2, at 300 K and with one relaxation time for both spins, a current is polarised by up to 15%, one way along [0 3 2] and the other way along [0 3 −2]. Here k is in the reciprocal axes of the conventional cell.", "The remaining notes are on the crystal's structure and ground state.", "The ground state's bands, in r²SCAN, touch or overlap only slightly, and that functional can close a real gap."]}, "run_times": {"this_property": ["r²SCAN single point with band energies (6 atoms, 672 k-points, bands at 504 k-points, spin-polarised): 56 s on 16 vCPUs (Intel Xeon).", "BoltzTraP2, band interpolation and Boltzmann transport for one spin (6 atoms, 4 bands, 430 irreducible k-points): 3 s on 16 vCPUs (AMD EPYC).", "r²SCAN single point (6 atoms, 384 k-points, spin-polarised): 70 s on 4 vCPUs (Intel Xeon).", "r²SCAN single point, 7 runs (12 atoms, 192 k-points, spin-polarised): 14 to 64 s each on 16 vCPUs, summing to 3.5 min.", "Together these used 76 vCPU-minutes."]}}